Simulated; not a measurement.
{"formula": "CdSO4·H2O", "space_group": "P2_1/c", "property": "point defect", "of": {"defect": "C on O's site", "site": ["O", "4e", 0.1135, 0.7356, 0.6148]}, "method": {"name": "HSE06 supercell at one k-point, with the atoms held where r²SCAN left them after a search in PBEsol, and corrected for its size", "program": "VASP 6.6.1, with our DFT code for the band gap and the permittivities, and pydefect 0.10.1 for the correction"}, "notes": ["Only the nearest neighbours are listed, so longer bonds may be left out.", "The remaining notes are on the crystal's structure and ground state.", "The gap in r²SCAN is typically 20 to 30% too narrow, by our tests."], "caution": "Some of these results are doubtful; see the notes after them.", "values": {"host_band_gap_eV": 5.62, "stable_charges": [2, 1, 0, -1, -2], "transition_levels": [{"charges": "+2/+1", "above_valence_band_eV": 2.06, "below_conduction_band_eV": 3.56}, {"charges": "+1/0", "above_valence_band_eV": 2.66, "below_conduction_band_eV": 2.96}, {"charges": "0/-1", "above_valence_band_eV": 3.82, "below_conduction_band_eV": 1.8}, {"charges": "-1/-2", "above_valence_band_eV": 4.38, "below_conduction_band_eV": 1.24}]}, "structure": {"cell": {"a": 7.646, "b": 7.438, "c": 8.168, "beta": 122.5}, "sites": [["Cd", "4e", 0.2162, 0.2389, 0.4547], ["H", "4e", 0.2071, 0.5199, 0.6908], ["H", "4e", 0.4267, 0.0696, 0.3003], ["S", "4e", 0.2562, 0.6185, 0.2425], ["O", "4e", 0.1135, 0.7356, 0.6148], ["O", "4e", 0.1328, -0.0001, 0.7885], ["O", "4e", 0.2771, 0.098, 0.235], ["O", "4e", 0.3302, 0.5142, 0.1349], ["O", "4e", 0.4351, 0.6979, 0.4161]], "relaxed_in": "r²SCAN", "starting_structure": "a calculated one from the Materials Project"}, "ground_state": {"method": "r²SCAN", "program": "our DFT code", "energy_above_hull_meV_per_atom": 0, "magnetic_order": "none"}, "notes_on_the_results": {"notes": ["Charges from +2 to −2 were calculated, in a supercell of 108 atoms whose images lie 10.6 Å apart. There, at one mean-value k-point, away from Γ, VASP relaxed 19 defect structures with PBEsol, and then, with r²SCAN, the best at each charge that the defect held. A relaxation stops, often at its first step in the second functional, once it is predicted to gain under 4 meV more in the first or 8 meV in the second, and that gain is counted. One that runs out of steps may have up to 50 meV left. The size correction (after Kumagai and Oba) uses a static permittivity of 6.5 to 7.8 by axis. Of three sites it is on the one that is lowest at a charge of −2, by 0.21 and 0.55 eV in PBEsol. Its other charges were started only there, and on another site its levels may differ. Of the five sites that O has, only three were calculated.", "VASP then ran HSE06 on five of the defect's structures and on the perfect cell, with the atoms held. Those are the states that were stable in r²SCAN or might become so, and the hybrid hasn't tested any other charge. The valence-band top is the perfect cell's highest level, moved by r²SCAN's step from its k-point to the true top, and the gap of 5.6 eV is HSE06's by our DFT code.", "As the Fermi level rises through the gap, the defect's charge goes from +2 to +1, then 0, then −1, then −2. (+2/+1) lies 2.06 eV above the valence-band top and 3.56 eV below the conduction-band bottom. (+1/0) lies 2.66 eV above the valence-band top and 2.96 eV below the conduction-band bottom. (0/−1) lies 3.82 eV above the valence-band top and 1.80 eV below the conduction-band bottom. (−1/−2) lies 4.38 eV above the valence-band top and 1.24 eV below the conduction-band bottom.", "Counting from the valence-band top, the study from r²SCAN's energies, in the same gap, has (+2/+1) at 1.94 eV; (+1/0) at 2.75 eV; (0/−1) at 3.69 eV; (−1/−2) at 4.49 eV.", "At a charge of −2, it has 1 H at 1.10 Å and 1 S at 1.65 Å, where O had 1 S at 1.49 Å and 1 H at 1.73 Å, and lies 0.4 Å off the site, and one Cd atom has moved 1.3 Å towards the defect's site. At a charge of −1, with one unpaired electron and 75% of the atoms' spin on one C, it has 1 H at 1.08 Å and 1 S at 1.68 Å, where O had 1 S at 1.49 Å and 1 H at 1.73 Å, and one H atom has moved 1.3 Å off its site. At a charge of 0, it has 1 O at 1.21 Å, where O had 1 S at 1.49 Å and 1 H at 1.73 Å (of which 1 H is now 3.25 Å away and 1 S is now 1.89 Å away), and lies 1.5 Å off the site, and one S atom has moved 1.1 Å off its site. At a charge of +1, with one unpaired electron and 79% of the atoms' spin on one S and three O, it has 1 O at 1.16 Å, where O had 1 S at 1.49 Å and 1 H at 1.73 Å (of which 1 H is now 3.32 Å away and 1 S is now 2.18 Å away), and lies 1.6 Å off the site, and one S atom has moved 1.2 Å off its site. At a charge of +2, it has 1 O at 1.13 Å, where O had 1 S at 1.49 Å and 1 H at 1.73 Å (of which 1 H is now 3.21 Å away and 1 S is now 2.78 Å away), and lies 1.8 Å off the site, and one S atom has moved 1.5 Å off its site.", "At a charge of +2, HSE06 leaves a force of 1.2 eV/Å, net of any in the perfect cell, on an atom, so that state might gain up to some tenths of an eV by relaxing.", "HSE06 often makes so wide a gap too narrow, by a few tenths of an eV or, in the widest, by over 2 eV, so levels may lie further from one edge or both than is given, and one just inside the true gap may be missed."], "on_the_method": {"known_error": "Only two deep acceptors' levels were checked, which were 0.06 and 0.13 eV deeper than measured."}}, "run_times": {"this_property": ["Our DFT code, r²SCAN single point (36 atoms, 3×3×3 k-mesh): 8 s on 4 vCPUs (AMD EPYC).", "Our DFT code, HSE06 single point (36 atoms, 20 k-points): 95 s on 16 vCPUs (AMD EPYC).", "Our DFT code, r²SCAN single point with band energies (36 atoms, 48 k-points, bands at 4 k-points): 8 s on 16 vCPUs (AMD EPYC).", "Our DFT code, r²SCAN DFPT Γ-point phonons, permittivity and Born charges with their ground state (36 atoms, 3×3×3 k-mesh, further k-points of its own for the field's response): 82 s on 16 vCPUs (AMD EPYC).", "pydefect, finite-size charge corrections, 25 runs: 2 to 3 s each on 4 vCPUs, summing to 52 s.", "Its runs, timed or not, include those on the perfect crystal, and the semilocal search for the defect's structures."]}}